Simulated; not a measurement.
{"material": "Fm-3m TiN(100) on I4/mmm ZrAl₃(001)", "family": "joints between two conductors", "design": {"substrate": "ZrAl3", "film": "TiN", "fit": 1}, "method": "One abrupt interface between two stoichiometric slabs in vacuum, at 0 K, with the film strained to the substrate. Indices are on the axes of each space group's standard setting. Each crystal was relaxed beforehand in r²SCAN+rVV10 in VASP. The learned potential PET-MAD ranked its faces and endings, and with D3 chose the arrangement, and but for magnetic metals and some other magnets set the film's thinning and inner displacements and each slab's far face, which DFT holds as they are. r²SCAN+rVV10 in our DFT code (PAW, 480 eV, dipole correction) relaxed up to 6 Å on each side of the interface, and the same atoms of each slab alone, for up to three pairs of endings. The values are those of the pair with the highest work of separation less the cost of its two cuts, which is the potential's less what the bare slabs gain in DFT.", "check_against_measurements": {"summary": "The works were compared with published values for 30 pairs. The 6 pairs of solid elements, whose values rest on estimated surface energies, were 0.27 J/m² off (root mean square), but the 24 of a metal on a carbide, nitride or boride, mostly measured as liquid drops and then raised by 28% (the median by which the solid metals' calculated surface energies exceed their liquids' measured surface tensions), were 1.3 J/m² too high on average, and their differences hardly beat predicting none (1.15 against 1.26 J/m²). The work functions of 41 faces, nearly all of elements, were 0.31 eV off, and 0.11 eV too low on average. Works between other compounds, and the distance, are unchecked. About a fifth of the library was added after this comparison: most of its magnets, ordered alloys and semimetals, every crystal of over 24 atoms, and those with Pr, Nd or a noble gas.", "properties": {"work of separation": {"bar": "missed, with an error in a change of 1.18 J/m², against a bar of 0.45 and 1.44 for predicting no change", "least_change_taken_as_resolved": "1.45 J/m²"}, "contact potential": {"bar": "missed, with an error in a change of 0.41 eV, against a bar of 0.30 and 0.82 for predicting no change", "least_change_taken_as_resolved": "0.45 eV"}}}, "warnings": ["Nothing tests how far the two crystals would react in time, or whether this interface could be grown. Other faces, endings or oxygen contents can give very different values."], "substrate": {"formula": "ZrAl3", "space_group": "I4/mmm", "lattice_lengths_A": [3.994, 3.994, 17.179], "face": "(001)", "cells_in_the_ending": 1, "outer_planes_before_relaxing": "ZrAl, Al₂ at 2.2 Å", "on_the_relaxed_bare_face": "each element's outermost atom lies at a depth of 0.0 Å for Al and 0.2 Å for Zr", "bare_work_function_eV": 4.26}, "film": {"formula": "TiN", "space_group": "Fm-3m", "lattice_lengths_A": [4.233, 4.233, 4.233], "face": "(100)", "cells_in_the_ending": 1, "outer_planes_before_relaxing": "TiN, TiN at 2.1 Å", "on_the_relaxed_bare_face": "each element's outermost atom lies at a depth of 0.0 Å for N and 0.2 Å for Ti", "note": "The lattice lengths are the unstrained crystal's, and the bare levels the strained film's.", "bare_work_function_eV": 2.8}, "fit": "9 cells of TiN(100) on 5 of ZrAl₃(001), with [01-1] along [2-10], in 79.8 Å² and 188 atoms; the film is strained by −0.5% and −0.5% in the plane and +0.4% along its normal", "values": {"work_of_separation_J_per_m2": 1.68, "shortest_distance_across_A": 2.16, "contact_potential_eV": -1.45}, "standard_errors": {}, "definitions": {"work_of_separation_J_per_m2": "The energy to part the interface into two relaxed slabs, with the film still strained.", "shortest_distance_across_A": "The shortest distance between an atom of the substrate and one of the film.", "contact_potential_eV": "The film's work function less the substrate's, on the bare faces that join."}, "search": ["the learned potential PET-MAD, with D3's dispersion, relaxed 32 placings of 2 pairs of endings, and has a work of separation of 1.73 J/m² for this one", "ZrAl₃ ends, before relaxing and in one cell of its face, in ZrAl, Al₂ at 2.2 Å", "TiN ends, before relaxing and in one cell of its face, in TiN, TiN at 2.1 Å"], "other_endings": ["in the same DFT with ZrAl₃ ending in Al₂, ZrAl at 2.2 Å, which ranks 0.22 J/m² behind: contact potential −1.44 eV and work of separation 1.45 J/m², with a bare work function of 4.24 eV for ZrAl₃ and N–Al nearest across (its joined cell's furthest atom, of Al, moved 0.45 Å)"], "bonding": "shortest distance across 2.16 Å (N–Al, the film's atom first); contacts within 1.17 times their covalent radii and 0.7 Å of both atoms' shortest: N–Al 2.5 per nm² at 2.16–2.19 Å, N–Zr 6.3 per nm² at 2.33–2.50 Å, Ti–Al 11.3 per nm² at 2.79–2.90 Å, Ti–Zr 8.8 per nm² at 2.87–3.18 Å", "structure": {"cell_A": [[3.994, 7.988, 0.0], [-7.988, 3.994, 0.0], [0.0, 0.0, 40.96]], "symbols": "Al Al Al Zr Al Al Zr Al Al Al Al Zr Al Al Zr Al Al Al Al Zr Al Al Zr Al Al Al Al Zr Al Al Zr Al Al Al Al Zr Al Al Zr Al Al Al Al Zr Al Al Zr Al Al Al Al Zr Al Al Zr Al Al Al Al Zr Al Al Zr Al Al Al Al Zr Al Al Zr Al Al Al Al Zr Al Al Zr Al Ti N Ti N Ti N Ti N Ti N Ti N Ti N Ti N Ti N Ti N Ti N Ti N Ti N Ti N Ti N Ti N Ti N Ti N Ti N Ti N Ti N Ti N Ti N Ti N Ti N Ti N Ti N Ti N Ti N Ti N Ti N Ti N Ti N Ti N Ti N Ti N Ti N Ti N Ti N Ti N Ti N Ti N Ti N Ti N Ti N Ti N Ti N Ti N Ti N Ti N Ti N Ti N Ti N Ti N", "substrate_atoms": 80, "positions_from_the_learned_potential_A": [[-2.0, 7.99, 6.54], [-0.01, 5.99, 6.54], [-4.0, 3.99, 8.64], [-2.0, 5.99, 8.74], [-0.0, 5.99, 10.77], [-2.0, 7.99, 10.77], [-2.0, 5.99, 12.79], [-0.0, 7.99, 12.9], [-0.0, 5.99, 15.04], [-2.0, 7.99, 15.04], [-2.01, 6.0, 17.14], [-0.0, 8.02, 17.27], [-1.97, 4.02, 19.35], [-4.02, 5.98, 19.36], [-3.93, 3.92, 21.4], [-2.25, 6.42, 21.79], [-5.99, 3.99, 6.54], [-0.01, 9.98, 6.54], [-4.0, 7.99, 8.64], [-2.0, 9.98, 8.74], [-0.0, 9.98, 10.77], [-5.99, 3.99, 10.77], [-2.0, 9.98, 12.79], [-3.99, 3.99, 12.9], [-0.0, 9.98, 15.04], [-5.99, 3.99, 15.04], [-1.99, 9.97, 17.13], [-3.99, 3.99, 17.35], [-2.0, 7.93, 19.43], [-3.86, 9.89, 19.25], [-4.5, 7.93, 21.38], [-1.82, 9.51, 21.61], [1.99, 3.99, 6.54], [-4.0, 5.99, 6.54], [3.99, 7.99, 8.64], [-5.99, 5.99, 8.74], [-4.0, 5.99, 10.77], [1.99, 3.99, 10.77], [-5.99, 5.99, 12.79], [-3.99, 7.99, 12.9], [-3.99, 5.99, 15.04], [2.0, 3.99, 15.04], [-6.0, 5.98, 17.14], [-4.0, 7.96, 17.29], [-6.0, 3.97, 19.37], [-0.03, 2.0, 19.41], [-3.85, 11.46, 21.49], [-6.34, 5.83, 21.5], [1.99, 7.99, 6.54], [-4.0, 9.98, 6.54], [-0.01, 3.99, 8.64], [1.99, 5.99, 8.74], [-4.0, 9.98, 10.77], [1.99, 7.99, 10.77], [2.0, 5.99, 12.79], [3.99, 7.99, 12.9], [-3.99, 9.98, 15.04], [2.0, 7.99, 15.04], [2.0, 6.0, 17.17], [-7.95, 4.0, 17.28], [1.88, 3.9, 19.23], [-0.07, 6.13, 19.23], [-0.06, 4.55, 21.42], [2.03, 6.02, 20.81], [-2.0, 3.99, 6.54], [-0.01, 2.0, 6.54], [-0.01, 7.99, 8.64], [-2.0, 2.0, 8.74], [-0.0, 2.0, 10.77], [-2.0, 3.99, 10.77], [-2.0, 2.0, 12.79], [-0.0, 3.99, 12.9], [-0.0, 2.0, 15.04], [-2.0, 3.99, 15.04], [-1.99, 2.01, 17.13], [-0.03, 4.0, 17.28], [2.12, 8.09, 19.25], [0.03, 9.94, 19.36], [0.57, 8.08, 21.5], [-1.45, 2.21, 21.8], [-5.28, 7.85, 34.23], [0.71, 3.19, 34.42], [0.71, 3.19, 32.23], [-5.28, 7.85, 32.25], [-5.28, 7.85, 30.14], [0.71, 3.19, 30.11], [0.72, 3.19, 28.0], [-5.28, 7.85, 28.0], [-5.26, 7.87, 25.85], [0.73, 3.19, 25.89], [0.77, 3.14, 23.82], [-5.18, 7.89, 23.71], [-3.95, 10.51, 34.23], [2.05, 5.86, 34.42], [2.04, 5.85, 32.23], [-3.95, 10.51, 32.25], [-3.95, 10.52, 30.14], [2.04, 5.85, 30.11], [2.04, 5.85, 28.01], [-3.95, 10.51, 28.01], [-3.96, 10.53, 25.87], [2.05, 5.85, 25.83], [2.05, 5.87, 23.58], [-3.97, 10.62, 23.76], [-6.61, 5.19, 34.23], [-0.62, 0.53, 34.42], [-0.62, 0.53, 32.23], [-6.61, 5.19, 32.25], [-6.61, 5.19, 30.14], [-0.62, 0.53, 30.11], [-0.62, 0.53, 28.01], [-6.61, 5.19, 28.01], [-6.61, 5.2, 25.88], [-0.63, 0.53, 25.94], [-0.74, 0.56, 23.93], [-6.63, 5.19, 23.67], [-2.62, 6.52, 34.23], [-4.61, 5.86, 34.42], [-4.61, 5.85, 32.23], [-2.61, 6.52, 32.25], [-2.62, 6.52, 30.14], [-4.61, 5.85, 30.11], [-4.62, 5.86, 28.0], [-2.62, 6.52, 28.03], [-2.62, 6.51, 25.91], [-4.61, 5.86, 25.87], [-4.56, 5.89, 23.78], [-2.57, 6.51, 23.84], [-1.28, 9.18, 34.23], [-3.28, 8.52, 34.42], [-3.28, 8.52, 32.23], [-1.28, 9.18, 32.25], [-1.29, 9.18, 30.14], [-3.28, 8.52, 30.11], [-3.29, 8.52, 28.01], [-1.29, 9.18, 28.02], [-1.3, 9.19, 25.9], [-3.28, 8.53, 25.9], [-3.21, 8.58, 23.84], [-1.29, 9.18, 23.71], [-3.95, 3.86, 34.23], [-5.94, 3.19, 34.42], [-5.95, 3.19, 32.23], [-3.95, 3.86, 32.25], [-3.95, 3.86, 30.14], [-5.94, 3.19, 30.11], [-5.95, 3.2, 28.0], [-3.95, 3.86, 28.01], [-3.96, 3.87, 25.88], [-5.95, 3.2, 25.9], [-5.94, 3.25, 23.84], [-3.96, 3.88, 23.73], [0.05, 5.19, 34.23], [-1.95, 4.52, 34.42], [-1.95, 4.52, 32.23], [0.05, 5.19, 32.25], [0.05, 5.19, 30.14], [-1.95, 4.52, 30.11], [-1.95, 4.52, 28.01], [0.05, 5.18, 28.01], [0.07, 5.16, 25.88], [-1.95, 4.52, 25.9], [-1.94, 4.46, 23.81], [0.07, 5.1, 23.73], [1.38, 7.85, 34.23], [-0.62, 7.19, 34.42], [-0.62, 7.19, 32.23], [1.38, 7.85, 32.25], [1.38, 7.85, 30.14], [-0.62, 7.19, 30.11], [-0.62, 7.18, 28.01], [1.38, 7.85, 28.02], [1.35, 7.83, 25.9], [-0.62, 7.17, 25.93], [-0.63, 7.08, 23.91], [1.28, 7.85, 23.77], [-1.28, 2.53, 34.23], [-3.28, 1.86, 34.42], [-3.28, 1.86, 32.23], [-1.28, 2.53, 32.25], [-1.29, 2.53, 30.14], [-3.28, 1.86, 30.11], [-3.29, 1.86, 28.01], [-1.28, 2.53, 28.03], [-1.29, 2.53, 25.93], [-3.29, 1.86, 25.92], [-3.34, 1.9, 23.86], [-1.3, 2.49, 23.85]], "relaxed_positions_A": [[-2.0, 7.99, 6.54], [-0.01, 5.99, 6.54], [-4.0, 3.99, 8.64], [-2.0, 5.99, 8.74], [-0.0, 5.99, 10.77], [-2.0, 7.99, 10.77], [-2.0, 5.99, 12.79], [0.0, 7.99, 12.9], [0.0, 5.99, 15.04], [-2.0, 7.99, 15.04], [-2.01, 6.0, 17.19], [-0.01, 8.02, 17.29], [-2.0, 4.03, 19.4], [-4.03, 5.99, 19.4], [-4.01, 3.97, 21.48], [-2.17, 6.35, 21.67], [-5.99, 3.99, 6.54], [-0.01, 9.98, 6.54], [-4.0, 7.99, 8.64], [-2.0, 9.98, 8.74], [-0.0, 9.98, 10.77], [-5.99, 3.99, 10.77], [-2.0, 9.98, 12.79], [-3.99, 3.99, 12.9], [0.0, 9.98, 15.04], [-5.99, 3.99, 15.04], [-1.99, 9.98, 17.19], [-4.0, 4.0, 17.35], [-2.0, 8.0, 19.44], [-3.91, 9.9, 19.28], [-4.46, 7.92, 21.45], [-1.83, 9.56, 21.76], [1.99, 3.99, 6.54], [-4.0, 5.99, 6.54], [3.99, 7.99, 8.64], [-5.99, 5.99, 8.74], [-4.0, 5.99, 10.77], [1.99, 3.99, 10.77], [-5.99, 5.99, 12.79], [-3.99, 7.99, 12.9], [-3.99, 5.99, 15.04], [2.0, 3.99, 15.04], [-6.0, 5.98, 17.19], [-4.0, 7.97, 17.29], [-6.01, 3.97, 19.4], [-0.03, 2.0, 19.43], [-3.92, 11.49, 21.51], [-6.35, 5.85, 21.6], [1.99, 7.99, 6.54], [-4.0, 9.98, 6.54], [-0.01, 3.99, 8.64], [1.99, 5.99, 8.74], [-4.0, 9.98, 10.77], [1.99, 7.99, 10.77], [2.0, 5.99, 12.79], [3.99, 7.99, 12.9], [-3.99, 9.98, 15.04], [2.0, 7.99, 15.04], [1.99, 5.99, 17.19], [-7.97, 4.0, 17.29], [1.9, 3.9, 19.27], [-0.09, 6.09, 19.27], [-0.07, 4.47, 21.45], [2.0, 5.99, 20.87], [-2.0, 3.99, 6.54], [-0.01, 2.0, 6.54], [-0.01, 7.99, 8.64], [-2.0, 2.0, 8.74], [-0.0, 2.0, 10.77], [-2.0, 3.99, 10.77], [-2.0, 2.0, 12.79], [0.0, 3.99, 12.9], [0.0, 2.0, 15.04], [-2.0, 3.99, 15.04], [-2.0, 2.01, 17.18], [-0.03, 4.0, 17.29], [2.09, 8.06, 19.27], [0.03, 9.97, 19.4], [0.5, 8.06, 21.49], [-1.6, 2.19, 21.79], [-5.38, 7.94, 34.33], [0.61, 3.28, 34.51], [0.61, 3.28, 32.32], [-5.38, 7.94, 32.34], [-5.38, 7.94, 30.24], [0.61, 3.28, 30.21], [0.62, 3.28, 28.1], [-5.38, 7.94, 28.11], [-5.36, 7.97, 25.99], [0.62, 3.27, 25.99], [0.71, 3.23, 23.94], [-5.27, 7.95, 23.81], [-4.05, 10.6, 34.33], [1.94, 5.94, 34.51], [1.94, 5.94, 32.32], [-4.05, 10.6, 32.34], [-4.05, 10.6, 30.24], [1.94, 5.94, 30.21], [1.94, 5.94, 28.14], [-4.05, 10.6, 28.12], [-4.08, 10.62, 26.0], [1.94, 5.94, 25.94], [1.95, 5.93, 23.66], [-4.06, 10.7, 23.83], [-6.71, 5.27, 34.33], [-0.72, 0.62, 34.51], [-0.72, 0.61, 32.32], [-6.71, 5.27, 32.34], [-6.71, 5.28, 30.24], [-0.72, 0.61, 30.21], [-0.73, 0.61, 28.1], [-6.71, 5.28, 28.13], [-6.71, 5.28, 26.02], [-0.73, 0.62, 26.01], [-0.84, 0.62, 23.99], [-6.71, 5.3, 23.86], [-2.72, 6.6, 34.33], [-4.71, 5.94, 34.51], [-4.72, 5.94, 32.32], [-2.72, 6.6, 32.34], [-2.72, 6.61, 30.24], [-4.71, 5.94, 30.21], [-4.71, 5.95, 28.1], [-2.72, 6.6, 28.13], [-2.71, 6.6, 26.02], [-4.7, 5.95, 25.99], [-4.64, 5.95, 23.94], [-2.67, 6.6, 23.89], [-1.39, 9.27, 34.33], [-3.38, 8.6, 34.51], [-3.38, 8.6, 32.32], [-1.39, 9.27, 32.34], [-1.39, 9.27, 30.24], [-3.38, 8.6, 30.21], [-3.39, 8.61, 28.1], [-1.39, 9.27, 28.13], [-1.39, 9.27, 26.03], [-3.38, 8.61, 26.0], [-3.35, 8.7, 23.98], [-1.43, 9.28, 23.89], [-4.05, 3.94, 34.33], [-6.05, 3.28, 34.51], [-6.05, 3.28, 32.32], [-4.05, 3.94, 32.34], [-4.05, 3.94, 30.24], [-6.05, 3.28, 30.21], [-6.05, 3.28, 28.1], [-4.05, 3.94, 28.13], [-4.04, 3.95, 26.01], [-6.05, 3.29, 26.0], [-6.03, 3.36, 23.97], [-4.04, 3.95, 23.81], [-0.05, 5.27, 34.33], [-2.05, 4.61, 34.51], [-2.05, 4.61, 32.32], [-0.05, 5.27, 32.34], [-0.06, 5.28, 30.24], [-2.05, 4.61, 30.21], [-2.05, 4.61, 28.11], [-0.05, 5.27, 28.11], [-0.02, 5.25, 25.98], [-2.04, 4.6, 25.99], [-2.04, 4.55, 23.93], [-0.03, 5.17, 23.81], [1.28, 7.94, 34.33], [-0.72, 7.27, 34.51], [-0.72, 7.27, 32.32], [1.28, 7.94, 32.34], [1.27, 7.94, 30.24], [-0.72, 7.27, 30.21], [-0.72, 7.26, 28.1], [1.27, 7.93, 28.12], [1.25, 7.91, 26.0], [-0.72, 7.26, 25.99], [-0.74, 7.16, 23.96], [1.18, 7.92, 23.82], [-1.39, 2.61, 34.33], [-3.38, 1.95, 34.51], [-3.38, 1.95, 32.32], [-1.39, 2.61, 32.34], [-1.39, 2.61, 30.24], [-3.38, 1.95, 30.21], [-3.38, 1.94, 28.11], [-1.39, 2.61, 28.13], [-1.39, 2.61, 26.02], [-3.39, 1.94, 26.0], [-3.46, 1.95, 23.95], [-1.4, 2.56, 23.91]], "largest_force_eV_per_A": 0.069}, "run_times": ["structure search with the learned potential PET-MAD and D3 (188 atoms): 388 s on 16 vCPUs (AMD EPYC).", "r²SCAN+rVV10 relaxation of a slab in our DFT code, 5 runs (80 to 188 atoms): 40 to 747 s each on 16 vCPUs (AMD EPYC, Intel Xeon).", "r²SCAN+rVV10 single point of a slab in our DFT code, 5 runs (80 to 188 atoms): 40 to 304 s each on 16 vCPUs (AMD EPYC, Intel Xeon)."]}